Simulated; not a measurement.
{"formula": "Mn2Fe2NiIrAl2", "space_group": "P-4m2", "property": "electric field gradients and quadrupole couplings", "method": {"name": "r²SCAN", "program": "our DFT code", "known_error": "These runs use our DFT code's usual PAW data, as the ground state did."}, "notes": ["The gradients are for atoms at rest. Vzz is the tensor's principal value of largest size. A coupling is the size of eQVzz/h, for the isotope's tabulated quadrupole moment Q (Stone, IAEA, INDC(NDS)-0833, 2021). A site's number counts its element's sites in the structure's order.", "Spin–orbit coupling is left out, which can move the gradients at and beside Ir. In our tests it moved some heavy elements' by next to nothing, and Bi's in Bi₂Se₃ by over half.", "The remaining notes are on the crystal's structure and ground state.", "r²SCAN puts the magnetic metals Cr, Fe and Co too low in energy beside many of their compounds, so one that has been made can seem unstable, most of all where that element is among its competing phases.", "r²SCAN can give a metal moments that are too large, or that the real one lacks, and can choose the wrong order."], "caution": "Some of these results are doubtful; see the notes after them.", "values": {"sites": {"Mn": {"Vzz_1e21_V_per_m2": -2.8, "asymmetry": 0.78, "isotope": "55Mn", "quadrupole_coupling_size_MHz": 22.3, "highest_NQR_line_MHz": 6.13}, "Fe1": {"Vzz_1e21_V_per_m2": 1.4, "asymmetry": 0.38}, "Fe2": {"Vzz_1e21_V_per_m2": 8.95, "asymmetry": 0.57}, "Ni": {"Vzz_1e21_V_per_m2": -1.6, "asymmetry": 0.65, "isotope": "61Ni", "quadrupole_coupling_size_MHz": 6.27, "highest_NQR_line_MHz": 3.35}, "Ir": {"Vzz_1e21_V_per_m2": -4.39, "asymmetry": 0.84, "Vzz_axis": "at right angles to c", "isotope": "191Ir", "quadrupole_coupling_size_MHz": 86.7, "highest_NQR_line_MHz": 48.2}, "Al": {"Vzz_1e21_V_per_m2": 0.94, "asymmetry": 0.9, "isotope": "27Al", "quadrupole_coupling_size_MHz": 3.34, "highest_NQR_line_MHz": 0.897}}}, "structure": {"cell": {"a": 4.066, "c": 6.069}, "sites": [["Mn", "2g", 0, 0.5, 0.2336], ["Fe", "1a", 0, 0, 0], ["Fe", "1c", 0.5, 0.5, 0.5], ["Ni", "1b", 0.5, 0.5, 0], ["Ir", "1d", 0, 0, 0.5], ["Al", "2g", 0, 0.5, 0.7671]], "relaxed_in": "r²SCAN", "starting_structure": "a calculated one from the Open Quantum Materials Database"}, "ground_state": {"method": "r²SCAN", "program": "our DFT code", "energy_above_hull_meV_per_atom": 95, "magnetic_order": "antiferromagnetic"}, "notes_on_the_results": {"notes": ["By Löwdin's projections in our DFT code, Ir's d orbitals hold 8.17 electrons, and dxy + dx²−y² − (dxz + dyz)/2 − dz² is −0.03, with z along the axis of Vzz. These counts move charge from anions to cations, so they compare only between sites with like neighbours, and to about 0.03 electron. A positive imbalance makes Vzz more positive, but uneven p orbitals, which aren't counted, often outweigh it.", "The gradient at Ir is less sure than the known error says.", "The gradient at Ni is less sure than the known error says. In our repeats of gradients over 0.3 × 10²¹ V/m² that passed our other checks, our DFT code's and VASP's sizes differed by over a quarter at 17 of 48 sites of Ni, against 4% of the sites of most other elements.", "At Mn, Fe1, Fe2, Ni and Al, a coarser mesh of k-points may change the gradient by up to a quarter, or by 0.04 × 10²¹ V/m² where it is small.", "The gradients are those of the magnetic state, whose order, uneven filling of the orbitals or slight distortion can give a site a gradient or an asymmetry that the structure's symmetry forbids. Where it makes a site's atoms differ, the largest is given. Vzz runs from −2.80 to +1.96 at Mn and from +0.68 to +0.94 at Al. An NQR line leaves out the hyperfine field of that order, which would split it.", "Where the asymmetry is near 1, Vzz's sign and axis say little.", "The remaining notes are on the crystal's structure and ground state.", "In its magnetic order, a distortion strains the crystal by up to 0.4% and shifts atoms by up to 0.03 Å, which is averaged out in the structure that is given."]}, "run_times": {"this_property": ["Our DFT code, r²SCAN single point with electric field gradients (16 atoms, 968 k-points, spin-polarised): 2.4 min on 16 vCPUs (Intel Xeon).", "Our DFT code, r²SCAN single point with electric field gradients on a coarser k-mesh as a check (16 atoms, 432 k-points, spin-polarised): 2.8 min on 4 vCPUs (Intel Xeon).", "Our DFT code, r²SCAN single point (16 atoms, 432 k-points, spin-polarised): 75 s on 16 vCPUs (AMD EPYC).", "Together these used 69 vCPU-minutes."]}}